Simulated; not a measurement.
{"material": "amorphous Y₀.₇Si₀.₃O₁.₆₅ on monolayer MoS₂", "family": "amorphous insulators on monolayer channels", "design": {"channel": "MoS2", "host": "Y", "guest": "Si", "share": 0.3, "nitrogen": 0}, "what": "one periodic stack of amorphous Y₀.₇Si₀.₃O₁.₆₅ and monolayer MoS₂, with two interfaces", "formula": "Mo12Y30H8O75S24Si13", "method": "A stack is periodic, with one perfect trigonal prismatic sheet of 12 formula units between the two faces of a film of the insulator. The film was melted and quenched alone by the learned potential PET-MAD, with every mass set to 25 u, and four hydrogens on each face, which extra anions balance (two H₂O in an oxide). Restraints kept it within 21 Å, the anions apart, and each hydrogen on an anion near its face. That potential, with D3's dispersion, laid the sheet on the film and set the stack's height. Then r²SCAN+rVV10 relaxed its atoms for up to about eight steps at Γ, and r²SCAN at one other k-point lined up the sheet and the film's middle by the potentials at their atoms. The insulator's edges are medians over 6 cells of the glass alone, which PET-MAD quenched and r²SCAN relaxed. They are from PBE0 with 1/ε∞ of exact exchange, in one snapshot of PET-MAD's zero-point and 300 K vibrations. The sheet is cut from the 2H crystal, as r²SCAN+rVV10 relaxes that. Its edges are the free sheet's in HSE06, each moved as spin–orbit coupling moves r²SCAN's. The code is our DFT code, but for the crystal, the spin–orbit shifts and the glass's ε∞, which are VASP's.", "check_against_measurements": {"summary": "This method failed its check, against 20 barriers for holes by photoemission on MoS₂ and WS₂ of one or more layers. A change of insulator was 1.31 eV off (root mean square), where 0.5 was allowed and predicting no change gives 1.28. The values were 1.0 eV off, and the worst, one each of TiO₂ and ZnO, 2.5 eV. Three changes of channel on silica were 0.95 eV off, against 0.57. Six conduction edges by internal photoemission were from 0.4 eV too low to 1.4 eV too high. These figures are from before hydrogen was tethered to the anions in the melt. The channel's gap, which the barrier for electrons subtracts, is unchecked, as are the density, the permittivity and the bonds.", "properties": {}}, "caveats": ["The barriers rest on the dipoles of the film's faces, which the potential and the assumed amount of hydrogen set, and the standard errors leave that out. The potential feels no long-range field, and nothing keeps a film unpolarised. So a stack's barriers are for the film's middle, between faces whose own can differ by 2 eV. An insulator that is grown on a sheet may meet it quite differently, and its screening of the sheet's gap isn't included.", "A stack has a gap if r²SCAN gives it over 0.3 eV at its one k-point. The others are averaged in, and the mean is unsound if they are the majority.", "By our own rule, a cell is partly crystallised if its cations' strongest Bragg peak is over half a perfect crystal's. Glassy ones have 0.15 to 0.4 of it, and some lie between.", "The hybrid's gaps of these glasses can miss those of real films by about 2 eV either way. Silica's is 9.9 eV against a measured 8.9 (Afanas'ev and Stesmans, 2000).", "The quick quench leaves defects in some films, such as molecules of water, or silicon with under four anions."], "this_stack": {"electron_barrier_ev": 3.346, "hole_barrier_ev": 1.116, "r2scan_gap_at_one_k_point_ev": 1.732}, "mean_of_all_stacks": {"electron_barrier_ev": 3.145, "hole_barrier_ev": 1.318, "percent_with_a_gap": 100.0}, "partly_crystallised": false, "strongest_bragg_peak_of_the_cations": 0.196, "closest_pair_across_without_hydrogen": {"atoms": "S–O", "angstrom": 2.95}, "hydrogens_on_no_anion": 0, "quench_ps": 15.0, "structure_from_learned_potential": {"lattice_angstrom": [[11.0, 0.0, 0.0], [-5.5, 9.526, 0.0], [0.0, 0.0, 25.018]], "sites_fractional": [["Mo", 0.1565, 0.6501, 0.0546], ["S", 0.8235, 0.3158, 0.9921], ["S", 0.8227, 0.3176, 0.1163], ["Mo", 0.3233, 0.9824, 0.0554], ["S", 0.9909, 0.6509, 0.9923], ["S", 0.9893, 0.6489, 0.1166], ["Mo", 0.1561, 0.1493, 0.0555], ["S", 0.8244, 0.8172, 0.9922], ["S", 0.8222, 0.8155, 0.1166], ["Mo", 0.3236, 0.4833, 0.0546], ["S", 0.9895, 0.1494, 0.9932], ["S", 0.9888, 0.1498, 0.1173], ["Mo", 0.4877, 0.8142, 0.0543], ["S", 0.1567, 0.4828, 0.9925], ["S", 0.1568, 0.4837, 0.1167], ["Mo", 0.4886, 0.3152, 0.0541], ["S", 0.1568, 0.9822, 0.9941], ["S", 0.1559, 0.982, 0.1177], ["Mo", 0.6558, 0.6498, 0.0536], ["S", 0.3217, 0.316, 0.9928], ["S", 0.3241, 0.3175, 0.1168], ["Mo", 0.8232, 0.9824, 0.0547], ["S", 0.4883, 0.6488, 0.9918], ["S", 0.4898, 0.6494, 0.1165], ["Mo", 0.6556, 0.1499, 0.0544], ["S", 0.3225, 0.8166, 0.9926], ["S", 0.3227, 0.8152, 0.117], ["Mo", 0.8241, 0.4833, 0.0537], ["S", 0.4881, 0.1484, 0.9925], ["S", 0.49, 0.1506, 0.1168], ["Mo", 0.9893, 0.8154, 0.055], ["S", 0.6563, 0.4823, 0.9917], ["S", 0.6561, 0.4822, 0.1147], ["Mo", 0.9895, 0.3161, 0.0548], ["S", 0.6559, 0.9822, 0.9925], ["S", 0.6546, 0.9812, 0.1156], ["O", 0.9118, 0.3896, 0.7497], ["Y", 0.437, 0.478, 0.4607], ["O", 0.17, 0.8431, 0.6143], ["O", 0.5609, 0.8599, 0.4911], ["O", 0.0015, 0.6875, 0.2958], ["Y", 0.67, 0.4957, 0.5626], ["Y", 0.6374, 0.1493, 0.3047], ["Si", 0.1419, 0.7026, 0.3246], ["O", 0.9613, 0.1396, 0.2875], ["Y", 0.3054, 0.8808, 0.7657], ["O", 0.46, 0.3306, 0.4104], ["Si", 0.9432, 0.2672, 0.7768], ["O", 0.8376, 0.3256, 0.3138], ["O", 0.5441, 0.3373, 0.6416], ["O", 0.3962, 0.5527, 0.8144], ["Y", 0.71, 0.9267, 0.7654], ["O", 0.2063, 0.0556, 0.3638], ["O", 0.9009, 0.8958, 0.7284], ["Si", 0.2178, 0.7543, 0.651], ["O", 0.8089, 0.7088, 0.5951], ["O", 0.0492, 0.8192, 0.7914], ["O", 0.5166, 0.5259, 0.7063], ["O", 0.7477, 0.1275, 0.2271], ["Y", 0.0347, 0.0178, 0.4341], ["O", 0.8637, 0.4106, 0.635], ["O", 0.1368, 0.1386, 0.8906], ["O", 0.2895, 0.2342, 0.7858], ["O", 0.0062, 0.3158, 0.5068], ["Y", 0.7253, 0.3775, 0.7009], ["O", 0.2836, 0.0995, 0.5681], ["O", 0.8077, 0.8731, 0.2587], ["O", 0.7088, 0.9833, 0.3326], ["O", 0.5544, 0.31, 0.7618], ["O", 0.7925, 0.5222, 0.839], ["Y", 0.1735, 0.517, 0.5447], ["Y", 0.4682, 0.6898, 0.6621], ["O", 0.1309, 0.7145, 0.389], ["O", 0.2846, 0.2842, 0.662], ["O", 0.2432, 0.635, 0.6231], ["Y", 0.0685, 0.4408, 0.6769], ["Y", 0.1291, 0.8616, 0.5266], ["Si", 0.9272, 0.8618, 0.79], ["O", 0.0717, 0.6311, 0.5279], ["Y", 0.2539, 0.3416, 0.8523], ["O", 0.2809, 0.5639, 0.7203], ["O", 0.3294, 0.6075, 0.4815], ["O", 0.7783, 0.4115, 0.514], ["O", 0.574, 0.8294, 0.594], ["O", 0.9887, 0.1864, 0.4093], ["Y", 0.6081, 0.5315, 0.7932], ["O", 0.979, 0.789, 0.454], ["O", 0.8134, 0.5843, 0.7304], ["O", 0.7921, 0.1344, 0.7901], ["O", 0.0975, 0.6843, 0.6977], ["O", 0.0125, 0.2399, 0.7225], ["O", 0.7198, 0.6547, 0.3235], ["O", 0.2513, 0.2828, 0.5108], ["Y", 0.1242, 0.1243, 0.7201], ["O", 0.4969, 0.2958, 0.5126], ["Si", 0.4, 0.1795, 0.7747], ["Y", 0.6624, 0.9811, 0.4189], ["O", 0.6656, 0.9304, 0.6829], ["O", 0.0614, 0.337, 0.8222], ["O", 0.5313, 0.6321, 0.3995], ["O", 0.7764, 0.5046, 0.3993], ["Y", 0.9699, 0.5838, 0.4501], ["Y", 0.0862, 0.1523, 0.5836], ["O", 0.0612, 0.008, 0.6465], ["O", 0.7247, 0.6067, 0.2295], ["Si", 0.6658, 0.9833, 0.6216], ["O", 0.2766, 0.4048, 0.3391], ["Y", 0.632, 0.3032, 0.44], ["Y", 0.7542, 0.7031, 0.409], ["Y", 0.0481, 0.3429, 0.3341], ["O", 0.1771, 0.5803, 0.3106], ["Y", 0.7819, 0.4938, 0.3084], ["Si", 0.4029, 0.775, 0.4678], ["O", 0.6112, 0.0992, 0.6175], ["O", 0.2155, 0.6669, 0.8029], ["O", 0.4655, 0.5175, 0.607], ["O", 0.2636, 0.8655, 0.31], ["Y", 0.0957, 0.9333, 0.2951], ["Y", 0.9778, 0.593, 0.789], ["O", 0.7637, 0.7677, 0.8099], ["O", 0.8153, 0.0578, 0.5879], ["O", 0.2583, 0.06, 0.4688], ["O", 0.6486, 0.6127, 0.4965], ["Y", 0.3953, 0.0811, 0.6356], ["Y", 0.944, 0.7801, 0.6627], ["Y", 0.368, 0.2695, 0.3318], ["O", 0.4861, 0.4067, 0.8658], ["O", 0.0609, 0.3394, 0.604], ["Si", 0.9427, 0.2763, 0.4471], ["O", 0.7993, 0.9036, 0.448], ["Y", 0.8323, 0.2753, 0.5666], ["Y", 0.3124, 0.943, 0.401], ["Y", 0.751, 0.8413, 0.5336], ["O", 0.5308, 0.6811, 0.2658], ["O", 0.399, 0.0631, 0.8139], ["O", 0.471, 0.7958, 0.7678], ["O", 0.5441, 0.1016, 0.388], ["O", 0.424, 0.8073, 0.4022], ["O", 0.3669, 0.8704, 0.677], ["O", 0.0005, 0.4186, 0.4125], ["Si", 0.8488, 0.9865, 0.3096], ["Y", 0.4005, 0.6347, 0.3364], ["Si", 0.6859, 0.7063, 0.2681], ["O", 0.9981, 0.9821, 0.5267], ["O", 0.993, 0.0232, 0.8116], ["O", 0.3255, 0.0779, 0.7197], ["Si", 0.4454, 0.4113, 0.6567], ["O", 0.9227, 0.9262, 0.351], ["Si", 0.3284, 0.1889, 0.512], ["O", 0.572, 0.3039, 0.2988], ["O", 0.7724, 0.1916, 0.4574], ["O", 0.3132, 0.8506, 0.485], ["Si", 0.3366, 0.6335, 0.7792], ["O", 0.2487, 0.128, 0.2564], ["H", 0.7178, 0.0584, 0.1988], ["H", 0.6913, 0.5799, 0.1933], ["H", 0.2647, 0.1575, 0.2198], ["H", 0.8393, 0.1427, 0.2408], ["H", 0.5119, 0.3445, 0.8828], ["H", 0.0491, 0.063, 0.8482], ["H", 0.7754, 0.4976, 0.8762], ["H", 0.1666, 0.0822, 0.9096]]}, "structure_after_r2scan": {"lattice_angstrom": [[11.0, 0.0, 0.0], [-5.5, 9.526, 0.0], [0.0, 0.0, 25.018]], "sites_fractional": [["Mo", 0.1647, 0.6184, 0.0494], ["S", 0.8313, 0.2844, 0.9872], ["S", 0.8316, 0.2856, 0.1121], ["Mo", 0.3313, 0.9515, 0.05], ["S", 0.9981, 0.6184, 0.9869], ["S", 0.9982, 0.6182, 0.112], ["Mo", 0.1637, 0.1181, 0.0503], ["S", 0.8315, 0.7854, 0.9871], ["S", 0.8317, 0.7851, 0.1119], ["Mo", 0.332, 0.452, 0.0502], ["S", 0.9973, 0.1177, 0.9878], ["S", 0.9971, 0.1181, 0.1129], ["Mo", 0.4974, 0.7844, 0.0498], ["S", 0.1652, 0.4506, 0.987], ["S", 0.1646, 0.452, 0.1121], ["Mo", 0.4979, 0.2846, 0.05], ["S", 0.1648, 0.9523, 0.9877], ["S", 0.164, 0.9508, 0.1125], ["Mo", 0.6648, 0.6186, 0.0495], ["S", 0.331, 0.2847, 0.9884], ["S", 0.3314, 0.2849, 0.1127], ["Mo", 0.8313, 0.9517, 0.0499], ["S", 0.4978, 0.6183, 0.9872], ["S", 0.4986, 0.6185, 0.1124], ["Mo", 0.6647, 0.1186, 0.0499], ["S", 0.3315, 0.7854, 0.9872], ["S", 0.3306, 0.7843, 0.1122], ["Mo", 0.8319, 0.4516, 0.0495], ["S", 0.4978, 0.1182, 0.9875], ["S", 0.4981, 0.1181, 0.1126], ["Mo", 0.9978, 0.7847, 0.0496], ["S", 0.6647, 0.4513, 0.9873], ["S", 0.6649, 0.4515, 0.1118], ["Mo", 0.9976, 0.2843, 0.0499], ["S", 0.6645, 0.9516, 0.9875], ["S", 0.664, 0.9509, 0.1121], ["O", 0.908, 0.3985, 0.7518], ["Y", 0.4356, 0.4889, 0.4619], ["O", 0.1656, 0.852, 0.616], ["O", 0.5584, 0.8697, 0.4925], ["O", 0.9989, 0.6977, 0.2967], ["Y", 0.6695, 0.5052, 0.5637], ["Y", 0.6329, 0.1563, 0.3058], ["Si", 0.1392, 0.712, 0.3258], ["O", 0.9598, 0.146, 0.289], ["Y", 0.2998, 0.8903, 0.7677], ["O", 0.4603, 0.3422, 0.4114], ["Si", 0.9397, 0.2765, 0.7791], ["O", 0.8346, 0.3315, 0.3125], ["O", 0.5425, 0.3508, 0.6428], ["O", 0.393, 0.5637, 0.8168], ["Y", 0.706, 0.9354, 0.767], ["O", 0.2034, 0.0653, 0.3655], ["O", 0.8988, 0.9063, 0.7299], ["Si", 0.2146, 0.7651, 0.6532], ["O", 0.8073, 0.7183, 0.5962], ["O", 0.0472, 0.8288, 0.793], ["O", 0.5136, 0.536, 0.7081], ["O", 0.735, 0.1153, 0.2266], ["Y", 0.0323, 0.0262, 0.4359], ["O", 0.861, 0.4205, 0.6367], ["O", 0.1581, 0.1427, 0.8899], ["O", 0.2893, 0.2497, 0.7857], ["O", 0.0067, 0.3291, 0.5072], ["Y", 0.7226, 0.3881, 0.7021], ["O", 0.2807, 0.1087, 0.5697], ["O", 0.8026, 0.8804, 0.2596], ["O", 0.7061, 0.9911, 0.3337], ["O", 0.5531, 0.3191, 0.7639], ["O", 0.7899, 0.5338, 0.8414], ["Y", 0.1755, 0.5273, 0.5469], ["Y", 0.4639, 0.7014, 0.6643], ["O", 0.1282, 0.7236, 0.3902], ["O", 0.2822, 0.2936, 0.6633], ["O", 0.2401, 0.6455, 0.6254], ["Y", 0.0656, 0.4506, 0.6787], ["Y", 0.1267, 0.8712, 0.5283], ["Si", 0.9252, 0.8716, 0.7913], ["O", 0.072, 0.6401, 0.5298], ["Y", 0.2509, 0.3521, 0.8525], ["O", 0.2759, 0.5728, 0.7228], ["O", 0.3272, 0.6173, 0.4821], ["O", 0.7781, 0.4233, 0.5146], ["O", 0.5731, 0.8398, 0.5961], ["O", 0.9824, 0.1927, 0.4104], ["Y", 0.6063, 0.5422, 0.7947], ["O", 0.9779, 0.7981, 0.4556], ["O", 0.8105, 0.5942, 0.7324], ["O", 0.7898, 0.1422, 0.7924], ["O", 0.0954, 0.6956, 0.7003], ["O", 0.0115, 0.2509, 0.7252], ["O", 0.7156, 0.6603, 0.323], ["O", 0.2509, 0.2939, 0.5125], ["Y", 0.1221, 0.1341, 0.7211], ["O", 0.4955, 0.3047, 0.5143], ["Si", 0.3971, 0.1907, 0.7762], ["Y", 0.6616, 0.99, 0.4206], ["O", 0.6648, 0.9457, 0.6847], ["O", 0.0559, 0.3446, 0.8255], ["O", 0.5305, 0.6433, 0.4005], ["O", 0.7754, 0.5136, 0.4], ["Y", 0.9684, 0.5929, 0.452], ["Y", 0.0842, 0.162, 0.5848], ["O", 0.0585, 0.0174, 0.6478], ["O", 0.7145, 0.6178, 0.225], ["Si", 0.664, 0.9951, 0.6229], ["O", 0.2745, 0.4141, 0.3412], ["Y", 0.6304, 0.3123, 0.4417], ["Y", 0.7527, 0.7124, 0.4095], ["Y", 0.0457, 0.3511, 0.3348], ["O", 0.1733, 0.5889, 0.3114], ["Y", 0.7811, 0.5013, 0.3103], ["Si", 0.4008, 0.7851, 0.469], ["O", 0.6079, 0.11, 0.6187], ["O", 0.212, 0.6769, 0.8058], ["O", 0.4587, 0.5295, 0.609], ["O", 0.2612, 0.8751, 0.3115], ["Y", 0.0943, 0.9431, 0.2971], ["Y", 0.9743, 0.6023, 0.791], ["O", 0.7621, 0.7782, 0.8116], ["O", 0.8129, 0.0696, 0.589], ["O", 0.257, 0.0708, 0.4701], ["O", 0.6468, 0.6216, 0.4976], ["Y", 0.3937, 0.0927, 0.6372], ["Y", 0.942, 0.7901, 0.664], ["Y", 0.3664, 0.2789, 0.3338], ["O", 0.4836, 0.4173, 0.8679], ["O", 0.0583, 0.3493, 0.6056], ["Si", 0.9396, 0.2857, 0.4481], ["O", 0.797, 0.9112, 0.4494], ["Y", 0.8336, 0.2877, 0.5678], ["Y", 0.3103, 0.9526, 0.4025], ["Y", 0.7487, 0.8499, 0.5351], ["O", 0.5255, 0.689, 0.2667], ["O", 0.3884, 0.0733, 0.817], ["O", 0.4667, 0.8054, 0.769], ["O", 0.5428, 0.1117, 0.3887], ["O", 0.4224, 0.8176, 0.4034], ["O", 0.364, 0.8817, 0.679], ["O", 0.9947, 0.426, 0.4121], ["Si", 0.846, 0.9934, 0.311], ["Y", 0.3972, 0.6441, 0.3382], ["Si", 0.6806, 0.7133, 0.2683], ["O", 0.9957, 0.9916, 0.5279], ["O", 0.9948, 0.0337, 0.8134], ["O", 0.324, 0.0891, 0.7214], ["Si", 0.4421, 0.4229, 0.658], ["O", 0.9178, 0.931, 0.3524], ["Si", 0.3268, 0.1988, 0.5138], ["O", 0.5704, 0.3132, 0.2991], ["O", 0.7698, 0.2006, 0.4595], ["O", 0.3106, 0.8601, 0.486], ["Si", 0.3328, 0.644, 0.7813], ["O", 0.2471, 0.1368, 0.2579], ["H", 0.7047, 0.0231, 0.212], ["H", 0.6413, 0.5609, 0.2001], ["H", 0.2732, 0.1686, 0.2218], ["H", 0.8301, 0.1452, 0.241], ["H", 0.5095, 0.3528, 0.8828], ["H", 0.0555, 0.0696, 0.8482], ["H", 0.7699, 0.51, 0.8786], ["H", 0.2128, 0.0962, 0.8913]]}, "definitions": "The barrier for holes is the channel's valence edge less the insulator's, and that for electrons is the insulator's conduction edge less the channel's. By our own rule, the glass's valence edge passes over one filled level for every 20 anions, which in oxides usually puts it 0.2 to 0.7 eV under the highest, and with nitrogen can put it further. Its conduction edge passes over up to as many empty levels that are spread over fewer than ten atoms.", "run_times": ["r²SCAN and HSE06 on the channel in our DFT code, 2 runs (3 to 12 atoms): 8 to 30 s each on 16 vCPUs (AMD EPYC, Intel Xeon).", "melt, quench and vibrations of the glass with PET-MAD, 6 runs (106 atoms): 1,943 to 2,225 s each on 4 vCPUs (AMD EPYC).", "r²SCAN relaxation of the glass in our DFT code, 6 runs (106 atoms): 108 to 1,017 s each on 16 vCPUs (AMD EPYC, Intel Xeon).", "levels of the glass in our DFT code, once with HSE06 and twice with dielectric-dependent PBE0, 6 runs (106 atoms): 289 to 596 s each on 16 vCPUs (AMD EPYC, Intel Xeon).", "melt and quench of the film with PET-MAD, 16 runs (126 atoms): 1,366 to 2,150 s each on 4 vCPUs (AMD EPYC).", "relaxation of the sheet on the film with PET-MAD and D3, 16 runs (162 atoms): 492 to 650 s each on 4 vCPUs (AMD EPYC).", "r²SCAN+rVV10 relaxation of the stack in our DFT code, 16 runs (162 atoms): 65 to 199 s each on 16 vCPUs (AMD EPYC, Intel Xeon)."]}